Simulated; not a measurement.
{"formula": "Rb6IF12", "space_group": "R-3", "property": "refractive index and optical absorption", "method": {"name": "r²SCAN by independent particles, moved to HSE06's gap, without excitons, local fields, phonons or spin–orbit coupling", "program": "dft", "known_error": "Our tests don't cover a spectrum that fails its checks."}, "notes": ["Optical spectrum by independent particles, in the DFT code with r²SCAN, without excitons, local fields, phonons or spin–orbit coupling. Every transition is moved up by 0.04 eV, which makes the least direct gap 0.11 eV, as in HSE06. That is also its band gap.", "In a magnet one shift for all transitions is crude, and those within an ion's own shell, which colour many such crystals, are missing. If p, d or f levels of I form a band edge, spin–orbit coupling mixes them, which can brighten a weak or forbidden transition, though not one that parity forbids, and can shrink the spread between polarisations.", "Coordinates of k are in the reciprocal axes of the conventional cell.", "The remaining notes are on the crystal's structure and ground state.", "r²SCAN can choose the wrong magnetic order, or give one to a crystal that really has none."], "caution": "Some of these results are doubtful; see the notes after them.", "values": {"refractive_index_at_589_nm": null, "onset_of_direct_absorption_at_1_per_μm_eV": null}, "structure": {"cell": {"a": 12.046, "c": 11.197}, "sites": [["Rb", "18f", 0.026, 0.2361, 0.6402], ["I", "3a", 0, 0, 0], ["F", "18f", 0.0196, 0.226, 0.3958], ["F", "18f", 0.0226, 0.1466, 0.8987]], "relaxed_in": "r²SCAN", "starting_structure": "a calculated one from the Alexandria database"}, "ground_state": {"method": "r²SCAN", "program": "dft", "energy_above_hull_meV_per_atom": 112, "magnetic_order": "ferromagnetic", "kind_of_order_is_decided_in_this_method": false}, "notes_on_the_results": {"notes": ["The unshifted direct gap is under 0.15 eV. The dipoles grow as one over that gap, and a shift doesn't shrink them, so the absorption near the edge can be far too high. So none of the figures in these notes is given as a value.", "The transition across r²SCAN's least direct gap, at the zone-boundary point k = (0.5, 0.5, 0), is forbidden or nearly so: its Kane energy 2|p|²/m is under 0.01 eV. No transition at that point up to 3.0 eV higher has a mean Kane energy of 1 eV. But absorption is strong just above that gap, from transitions at other k-points, so this one doesn't describe the edge, which is given no Kane energy.", "Averaged over polarisations, absorption reaches 1 per μm (10⁴ cm⁻¹) at 0.11 eV, which is at the band gap of 0.11 eV, and 10 per μm at 0.13 eV. At 589 nm (2.10 eV) there is none.", "Some polarisation reaches 1 per μm at 0.11 eV, and at 0.43 eV all of them do, a spread of 0.32 eV. By axis, it is first reached at 0.11 eV across c and 0.43 eV along c.", "Up to 7 eV, the mean ε₂, smoothed by 0.1 eV, has peaks of 2.7 at 0.6 eV and 3.0 at 4.9 eV.", "With the ions held, the mean permittivity is 49.83 in the static limit, for a long-wave index of 7.06 and a birefringence of 6.840. At 589 nm the mean refractive index is 1.36 (1.32 across c and 1.45 along c), with a birefringence of 0.137. That photon's energy lies above the direct gap, so the index there is the real part of a complex one, and can change fast with the wavelength. The mean index rises by 0.0832 from 656 to 486 nm, for an Abbe number of 4.4, which doesn't count, since the crystal absorbs at or near those wavelengths.", "Sunlight (AM1.5G) offers 69.0 mA/cm² above the band gap of 0.11 eV, of which a film 500 nm thick on a mirror, with no reflection at its front, absorbs 16.9. With only the radiative loss of a perfect absorber with that gap, the film's efficiency would be 0.0%.", "The remaining notes are on the crystal's structure and ground state.", "The magnetic order is undecided, since the lowest states are too close to rank with confidence.", "In r²SCAN, a gap as narrow as this crystal's is often half the real one, or less."]}, "run_times": {"this_property": ["HSE06 single point with band energies, 2 runs (19 atoms, 3×3×3 k-mesh, spin-polarised): 77 s (bands at 4 k-points) and 96 s (bands at 9 k-points) on 16 vCPUs (Intel Xeon).", "r²SCAN single point with independent-particle optics (19 atoms, 224 k-points, 164 bands, k·p interpolation between the k-points, spin-polarised): 2.2 min on 16 vCPUs (Intel Xeon).", "r²SCAN single point with independent-particle optics (19 atoms, 224 k-points, 1 k-point for the optics, 24 empty bands, spin-polarised): 89 s on 16 vCPUs (Intel Xeon).", "Together these used 1.8 vCPU-hours."]}}